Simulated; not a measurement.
{"property": "adsorption energy", "adsorbate": "HF", "adsorbate_name": "hydrogen fluoride", "adsorbate_formula": "HF", "surface": "bare amorphous HfO₂", "series": ["Adsorption of the hydrides of C, N, O and F on bare amorphous HfO₂, changing the element", "Adsorption of the hydrogen halides on bare amorphous HfO₂, changing the halogen", "Adsorption of HF on bare HfO₂, changing its form and face", "Adsorption of HF on amorphous HfO₂, changing how the surface is ended"], "definition": "The energy of the slab with one adsorbate, less those of the relaxed clean slab and the free adsorbate, so that a negative one means binding. It has no zero-point, thermal or spin–orbit term.", "method": "Plane-wave PAW DFT, with a dipole correction and Gaussian smearing of 0.01 eV, extrapolated to none. r²SCAN+rVV10 relaxed the slabs at a cutoff of 570 eV with the Γ point. rev-vdW-DF2, RPBE-D3, HSE06-D3 and ωB97M-V are self-consistent single points on those structures, at 510 eV (570 for ωB97M-V). D3 is the dftd3 library's, with zero damping for RPBE and Becke–Johnson damping for HSE06. The free adsorbate is in a box, at Γ. The DFT code's cutoffs are the middle of a smooth edge, and its single points have its search for lower electronic states. The slab's runs have no spin, and that with the adsorbate was tested for a magnetic state.", "slab": "The slab was cut from a glass that the learned potential PET-MAD-S 1.6 quenched from the melt, and that r²SCAN+rVV10 relaxed to zero stress. Its lower part is held, and carries three split water molecules. That potential placed the water, and annealed the slab, and r²SCAN+rVV10 then chose among several forms. Its cell has 59 O, 28 Hf and 6 H, and one adsorbate on one side, which is 0.84 per nm².", "search": "The learned potential PET-MAD with D3 proposed poses from 80 starts and 24 further moves, and a second search proposed other sites for a product. DFT took a few steps in 16 trials, and went on to relax 5. The search was for the whole molecule, and didn't look for its reactions, whose products may lie much lower. Starts were put in contact, so a barrier may lie between the gas and a structure here.", "known_errors": "Against 25 measured energies of small molecules on bare MgO, TiO₂ and ZnO, r²SCAN+rVV10 passed our check. It missed them by 0.12 eV on average (20% of their mean), always binding too strongly, and changes between like cases by 0.08 eV (23%). The other methods' errors in the energies were 9% in rev-vdW-DF2, 17% in RPBE-D3, 24% in HSE06-D3 and 19% in ωB97M-V. None of those adsorbates had F, so this case counts as unchecked. In 76 adsorptions of molecules on silicon and, less often, its oxide and nitride, mostly weak ones, the mean differences from our values corrected to CCSD(T) were 8% (0.05 eV) for r²SCAN+rVV10, 10% for rev-vdW-DF2, 12% for ωB97M-V, 15% for RPBE-D3 and 17% for HSE06-D3. In 70 random cases, two searches that were at least as thorough as this one differed by over 0.05 eV in five (by up to 1.2 eV, or about 50%), and in a sixth only one of them found a minimum with the molecule whole. So a lower structure is missed in a few per cent or more. In 25 cases, 1.3 to 2 times the area moved the energy by 0.02 eV on average (1%), and 0.19 at most. In 27 cases on nine crystalline faces, a slab half as thick again moved it by 0.01 eV on average (1%) and 0.08 at most, but on rutile TiO₂(110) the thickness moved it by up to 0.3 eV (12%). ", "notes": ["This is one patch of 1.2 nm² of one glass, whose sites differ from each other and from other patches'."], "adsorption_energy_eV": {"r²SCAN+rVV10": -0.85, "rev-vdW-DF2": -0.71, "RPBE-D3": -0.61, "HSE06-D3": -0.7, "ωB97M-V": -0.79}, "agreement": "The 5 functionals agree on the sign. They span 0.24 eV, or 28% of r²SCAN+rVV10's value.", "lower_product_from_another_start": {"about": "So in r²SCAN+rVV10 the whole adsorbate is at best metastable. The barrier to this wasn't calculated and may be high, and other products may lie lower.", "binding": "It is split into F (bonded to the surface's Hf) and H (bonded to the surface's O). Within the adsorbate 1 F–H bond opened.", "energy_from_the_same_zero_eV": {"r²SCAN+rVV10": -2.87, "rev-vdW-DF2": -2.57, "RPBE-D3": -2.31, "HSE06-D3": -2.79, "ωB97M-V": -2.89}}, "log10_of_the_desorption_rate_per_s": {"about": "Only an estimate, which takes the binding energy for the barrier. Its prefactor of 1e15 per second is assumed, and could be off by two or three powers of ten. Each 0.1 eV of error in the energy is about another, and r²SCAN+rVV10 mostly binds too strongly, so the true rate is probably higher, and may lie outside the range. A reaction may come first.", "150 °C": {"r²SCAN+rVV10": 5, "range_over_the_functionals": [5, 8]}, "300 °C": {"r²SCAN+rVV10": 8, "range_over_the_functionals": [8, 10]}}, "in_r²SCAN+rVV10": {"geometry": {"about": "A bond here is a distance within 0.4 Å of the sum of two covalent radii, or 0.3 Å with H.", "binding": "Its F is bonded to 1 Hf of the surface. It donates 1 hydrogen bond.", "bonds_to_the_surface": {"adsorbate F to surface Hf (which had bonds to 5 O)": {"ang": [2.45], "bond_index_ICOBI": [0.18]}}, "hydrogen_bonds_ang": [{"adsorbate F–H···O": 1.45}], "height_of_its_lowest_F_over_the_outermost_O_ang": -1.78, "its_most_changed_bonds_free_and_adsorbed_ang": {"F–H": [[0.921, 1.018]]}, "largest_move_in_the_slab_but_for_H_ang": {"O": 0.19}, "shortest_distance_to_its_periodic_images_ang": 10.15}, "parts_of_the_energy_eV": {"straining_the_slab": 0.42, "straining_the_adsorbate": 0.22, "joining_the_two_in_those_shapes": -1.49}, "rVV10's_term_within_the_whole_eV": -0.15, "bader_charges_e": {"net_on_the_adsorbate's_atoms": -0.08, "at_its_closest_bonds_before_and_after": {"adsorbate F": [-0.72, -0.8], "surface Hf (which had bonds to 5 O)": [2.65, 2.69]}}, "dipole_of_the_free_adsorbate_debye": 1.79, "shift_of_the_vacuum_level_on_adsorption_eV": 0.05, "vibrations": {"about": "Harmonic and unscaled. The slab is fixed. Modes against the surface are rough, and those under 100 cm⁻¹ aren't listed.", "free_per_cm": [4092], "adsorbed_per_cm": [2204, 1067, 1026, 294, 166, 152], "change_of_zero_point_energy_on_adsorption_eV": 0.05}, "other_relaxed_structures": [{"binding": "Its F is bonded to 1 Hf of the surface. It donates 1 hydrogen bond.", "closest_bonds": ["adsorbate F to surface Hf (which had bonds to 6 O), 2.43 Å"], "energy_from_the_same_zero_eV": -0.69}], "structure": {"about": "In Å, from the slab's nearest atom, with z along the outward normal.", "cell_ang": [[11.045, 0.0, 0.0], [-0.301, 10.819, 0.0], [0.0, 0.0, 28.0]], "adsorbate": ["F 2.23 -0.11 1.04", "H 1.32 -0.12 0.58"], "nearest_atoms_of_the_slab": ["O 0.00 0.00 0.00", "Hf 4.25 -1.50 0.91", "O 3.65 -1.21 -0.96", "O 4.79 0.63 0.56", "O 3.10 -2.53 2.08", "Hf -1.27 -1.31 0.98", "Hf 0.20 -0.10 -2.16", "O 0.13 -2.80 1.26", "O 2.01 0.98 -2.17", "Hf -0.88 2.15 0.61", "O 0.96 -1.94 -1.99", "O 0.94 3.05 0.19", "O 3.47 2.37 -0.76", "Hf 4.20 0.65 -1.59", "O 3.18 2.86 2.38", "O -0.09 2.53 2.36", "Hf 4.46 2.72 0.93", "O -0.35 2.08 -1.82", "O -2.18 0.38 1.57", "Hf 1.85 -3.95 1.48", "Hf 1.63 3.03 -1.69"]}}, "orbital_levels_from_the_vacuum_eV": {"about": "A thin slab's edges differ from a thick crystal's, and may be those of either face. An empty level within 1.2 eV of the vacuum is left out.", "r²SCAN+rVV10": {"clean_slab_over_the_whole_zone": {"highest_filled": -7.07, "lowest_empty": -2.8}, "free_adsorbate": {"highest_filled": -10.07}, "with_the_adsorbate_on_the_mesh": {"highest_filled": -7.15, "lowest_empty": -2.91, "shares_of_those_on_the_adsorbate": [0.0, 0.02]}}, "HSE06": {"clean_slab_over_the_whole_zone": {"highest_filled": -7.76, "lowest_empty": -2.43}, "free_adsorbate": {"highest_filled": -11.42}, "with_the_adsorbate_on_the_mesh": {"highest_filled": -7.85, "lowest_empty": -2.54, "shares_of_those_on_the_adsorbate": [0.0, 0.02]}}}, "runs_below": "They are those on the slab with its adsorbate, and any that ran out of memory. The references' had like inputs, and are left out with their warnings. The first steps were stopped after six on purpose, which the DFT code can call a failure.", "run_times": ["search for poses with the learned potential PET-MAD-S 1.6.0 and D3 (95 atoms): 1,032 s on 16 vCPUs (AMD EPYC).", "r²SCAN+rVV10 first steps from several poses in the DFT code, 5 runs (95 atoms): 216 to 541 s each on 8 vCPUs (AMD EPYC).", "r²SCAN+rVV10 relaxation, 4 runs (95 atoms): 70 to 279 s each on 8 vCPUs (AMD EPYC).", "relaxations with a learned potential, and not DFT (95 atoms): 20 s on one shared H100.", "r²SCAN+rVV10 forces at displaced structures, for vibrations, in the DFT code (95 atoms): 521 s on 8 vCPUs (AMD EPYC).", "r²SCAN+rVV10 single point, 3 runs (95 atoms): 234 to 413 s each on 8 vCPUs (AMD EPYC).", "rev-vdW-DF2 and RPBE single points, 2 runs (95 atoms): 53 to 66 s each on 8 vCPUs (AMD EPYC).", "HSE06 single point, 2 runs (95 atoms): 15 s each on one H200.", "ωB97M-V single point, 2 runs (95 atoms): 29 to 30 s each on one H200."]}